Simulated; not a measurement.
{"defect": "a vacancy of Ge", "place": "3.4 Å into the Ge from interface 1, Ge(001) under SiO₂", "stack": "SiO₂ on Ge(001)", "series": ["the Ge vacancy in a stack of SiO₂ on Ge(001), by its depth at interface 1, Ge(001) under SiO₂"], "model": "The clean cell has 201 atoms and is 11.4 × 11.4 Å in the plane. It repeats 17 Å of Ge and 12 Å of amorphous SiO₂, with no vacuum. In the plane the Ge has r²SCAN's lattice constant (a = 5.677 Å). The film is one small, fully bonded network of about 2.2 g/cm³, which stands in for the glass. The channel's atoms with one, two and three bonds to O number 2, 5 and 0 at interface 1, and 2, 6 and 0 at interface 2. The cell is one of 48 networks that were annealed by switching bonds under a model of springs, with four H atoms on chosen sorts of site. The learned potential PET-MAD relaxed the lowest, and r²SCAN chose among eight for a low energy, a clean gap, a small field in the channel and a usual density. The cell was aged until 47 anneals and pushes with PET-MAD proposed nothing that r²SCAN put 0.01 eV lower. r²SCAN then relaxed its atoms and its period. A real interface has many local structures, and this is only one.", "method": "Plane-wave PAW DFT in our DFT code, with waves that fade out about a cutoff of 510 eV and end at 561, the one k-point (¼, ¼, ¼) and 0.01 eV of Gaussian smearing. The meta-GGA r²SCAN and the screened hybrid HSE06 each relaxed all the atoms, at a fixed lattice. The learned potential PET-MAD, which knows no charge, relaxed 66 starts near this site and proposed 20 forms. Rough neutral single points, and then the relaxed states' orbitals, suggested which charges could be stable with the Fermi level between about -0.2 and 1.1 eV on HSE06's scale below. No charge past ±4 was tried, nor past ±2 in a cell that differs from the clean one only by an O atom or an added H. r²SCAN relaxed the likeliest forms, and some that were built by rule, with the charge +4, +3, +2, +1, 0, −1, −2, −3 or −4. In each charge that it held, it also relaxed any new form among the lowest two that another learned potential found from those forms and 32 or more distortions. That search had two rounds, whose starts and forms are counted together, repeats included. The second had more and other distortions, and handed up to twice as many forms to r²SCAN. HSE06 relaxed the lowest of them and further starts, with the charge +2, +1, 0, −1, −2, −3 or −4. Each charge's lowest state was then solved again, in every functional, with a free spin and a search for lower electronic states. A charge counts only if it stays at the defect. Its periodic images are removed by this study's own solution of Komsa and Pasquarello's model, with a Gaussian charge and a fitted dipole between layers of calculated permittivity, lined up at the far atoms. As a check, HSE06 relaxed each state again in a cell of twice the area, without that search. A layer's band edges are calculated apart, in the same functional on a k-mesh, and lined up by the potential at its inner atoms. They are the bulk material's, and lack a thin layer's confinement, though a monolayer's are those of the lone sheet. A crystal's have r²SCAN's shift from spin–orbit coupling, which nothing else has, and a glass's lie in the tails of its bands. No energy has vibrations or temperature.", "known_errors": "Against 10 measured levels of dangling bonds at Si and SiC under SiO₂, HSE06 was 0.58 eV off on average (28% of the gap). That failed our check, as it did no better between like cases than predicting no change. On Si its +1/0 levels were on average 0.31 eV too low (28%), and its 0/−1 levels 0.13 eV too high (12%). On SiC those of a C adatom over a second-layer C, which may not be the measured centre, were 2.01 eV too high (62%). Against 46 measured levels of main-group defects in bulk crystals, placed in the middle of such stacks' channels, HSE06 gave a value for 43, and was 0.13 eV off on average (7% of the gap). That missed our marks, but beat predicting no change between like cases. Against 24 measured levels of transition metals placed likewise, HSE06 was 0.18 eV off on average (13% of the gap). That passed our check. Against 9 measured levels in insulators, which are less surely assigned, HSE06 gave a value for 7, and was 0.54 eV off on average (8% of the insulator's calculated gap), mostly too low. That missed our marks, but beat predicting no change between like cases. Against 36 measured valence offsets at insulators, HSE06 was 0.73 eV off on average (36% of their size), mostly too low. That missed our marks, but beat predicting no change between like cases. HSE06's isotropic hyperfine couplings were a median of 22% from 9 measured ones. That missed our marks, but beat predicting no change between like cases. A 4×4 k-mesh moved r²SCAN's formation energies of seven defects by up to 0.03 eV (about 1%) in a stack on Si that is 12 Å wide, and a Si vacancy's by 0.18 eV (about 5%) in one of 11 Å. The search for forms had one round unless the method says two, and it can miss a lower one, above all in a glass. After one round, a harder search put some charge over 0.1 eV lower in r²SCAN in 18 of 70 random defects, by 0.55 eV on average (19% of those formation energies) and up to 1.3. After two, a third round did so in 8 of 50 others, by 0.47 eV on average (23% of those formation energies) and up to 1.0. A state with fewer than two unpaired electrons had our DFT code's light search for lower electronic states, and its standard one lowered none of 180 such states. In 139 defects, VASP's r²SCAN levels on the same structures differed by 0.02 eV on average (0.8% of the first layer's HSE06 gap).", "notes": ["In r²SCAN charge 0 lies 0.64 eV lower, by its relaxation alone, once the defect has moved to a site nearby, which isn't counted here.", "A cell of twice the area moves HSE06's energy of charge +1 by +0.35 eV, 0 by +0.37 eV, −1 by +0.28 eV, −2 by +0.37 eV and −3 by +0.18 eV, so the values aren't converged to better than that.", "At a level outside the gap of Ge, one of the two charges would in time give its carrier to those bands. It stays at the defect here, since this thin cell's gap is wider or its own atoms hold it."], "conventions": "Edges, levels and orbitals count from each functional's own valence edge of Ge, where that layer comes nearest to the defect. A formation energy has the Fermi level there, and exchanges atoms with Ge. A solid element has its r²SCAN structure, a dense k-mesh, and no spin unless it's Cr, Mn, Fe, Co or Ni. Atoms keep their numbers in the clean stack. The near atoms' places count from the defect's centre, with z across the layers. Each is at its periodic image nearest that, so a bond may cross the cell's edge. An IAO charge is an atom's charge in our DFT code's intrinsic atomic orbitals. A distortion includes any shift of whole layers against each other, which so small a cell can exaggerate.", "the_site_in_the_clean_stack_in_HSE06": {"atoms": [{"atom": "Ge74", "bonds_angstrom": ["Ge 2.446", "Ge 2.463", "Ge 2.463", "Ge 2.468"], "bond_angles_degrees": [107.7, 108.2, 109.3, 110.1, 110.6, 110.7], "iao_charge": 0.0}], "distances_between_its_neighbours_angstrom": [3.96, 3.98, 4.02, 4.04, 4.04, 4.06]}, "band_edges_eV": {"HSE06": {"Ge": {"valence": 0.0, "conduction": 0.67}, "amorphous SiO₂": {"valence": -3.39, "conduction": 4.08}}, "HISS": {"Ge": {"valence": 0.0, "conduction": 0.93}, "amorphous SiO₂": {"valence": -3.92, "conduction": 4.62}}, "TASK": {"Ge": {"valence": 0.0, "conduction": 0.73}, "amorphous SiO₂": {"valence": -3.03, "conduction": 5.47}}, "r²SCAN": {"Ge": {"valence": 0.0, "conduction": 0.26}, "amorphous SiO₂": {"valence": -2.72, "conduction": 3.64}}, "G₀W₀ from HSE06, in the bulk crystal, on HSE06's scale, with no like correction to the defect's levels": {"known_error": "G₀W₀'s edges aren't shown to be better than the hybrids'.", "Ge": {"valence": -0.51, "conduction": 0.27}}}, "lowest held charges as the Fermi level rises through the gap of Ge": {"HSE06": ["−1", "−2"], "HISS": ["0", "−1", "−2"], "TASK": ["−1", "−2"], "r²SCAN": ["−1", "−2"]}, "charge_transition_levels": [{"charges": "+1/0", "eV": {"HSE06": -0.23, "HISS": -0.12, "TASK": -0.21, "r²SCAN": -0.21}, "against Ge": {"under the valence edge": ["HSE06", "HISS", "TASK", "r²SCAN"]}, "in_HSE06": {"both_charges_can_be_the_lowest": true, "mass_weighted_distortion_angstrom_root_u": 14.6, "note": "The two charges differ in their bonds, so the distortion and any relaxation energy include that rebonding, which may have a barrier.", "from the edges of Ge, eV": {"over_valence": -0.23, "under_conduction": 0.9}, "from the edges of amorphous SiO₂, eV": {"over_valence": 3.16, "under_conduction": 4.31}, "at the fixed atoms of charge +1": {"vertical_level_eV": -0.11, "relaxation_energy_eV": 0.12}, "eV in a cell of twice the area": -0.21}}, {"charges": "0/−1", "eV": {"HSE06": -0.07, "HISS": 0.15, "TASK": -0.2, "r²SCAN": -0.32}, "against Ge": {"under the valence edge": ["HSE06", "TASK", "r²SCAN"], "in the gap": ["HISS"]}, "in_HSE06": {"both_charges_can_be_the_lowest": true, "mass_weighted_distortion_angstrom_root_u": 14.3, "note": "The two charges differ in their bonds, so the distortion and any relaxation energy include that rebonding, which may have a barrier.", "from the edges of Ge, eV": {"over_valence": -0.07, "under_conduction": 0.73}, "from the edges of amorphous SiO₂, eV": {"over_valence": 3.33, "under_conduction": 4.15}, "at the fixed atoms of charge 0": {"vertical_level_eV": 0.47, "relaxation_energy_eV": 0.54}, "at the fixed atoms of charge −1": {"vertical_level_eV": -0.09, "relaxation_energy_eV": 0.02}, "eV in a cell of twice the area": -0.15}}, {"charges": "−1/−2", "eV": {"HSE06": 0.17, "HISS": 0.38, "TASK": 0.18, "r²SCAN": 0.04}, "against Ge": {"in the gap": ["HSE06", "HISS", "TASK", "r²SCAN"]}, "in_HSE06": {"both_charges_can_be_the_lowest": true, "from the edges of Ge, eV": {"over_valence": 0.17, "under_conduction": 0.49}, "from the edges of amorphous SiO₂, eV": {"over_valence": 3.57, "under_conduction": 3.91}, "at the fixed atoms of charge −1": {"vertical_level_eV": 0.4, "relaxation_energy_eV": 0.22}, "at the fixed atoms of charge −2": {"vertical_level_eV": 0.04, "relaxation_energy_eV": 0.14}, "eV in a cell of twice the area": 0.27}}, {"charges": "−2/−3", "eV": {"HSE06": 0.8, "HISS": 0.97, "TASK": 0.79, "r²SCAN": 0.63}, "against Ge": {"over the conduction edge": ["HSE06", "HISS", "TASK", "r²SCAN"]}, "in_HSE06": {"both_charges_can_be_the_lowest": true, "mass_weighted_distortion_angstrom_root_u": 2.2, "from the edges of Ge, eV": {"over_valence": 0.8, "under_conduction": -0.13}, "from the edges of amorphous SiO₂, eV": {"over_valence": 4.19, "under_conduction": 3.28}, "at the fixed atoms of charge −2": {"vertical_level_eV": 0.91, "relaxation_energy_eV": 0.11}, "at the fixed atoms of charge −3": {"vertical_level_eV": 0.74, "relaxation_energy_eV": 0.06}, "eV in a cell of twice the area": 0.6}}, {"charges": "−3/−4", "eV": {"HSE06": 1.06, "HISS": 1.32, "TASK": 1.12, "r²SCAN": 0.87}, "against Ge": {"over the conduction edge": ["HSE06", "HISS", "TASK", "r²SCAN"]}, "in_HSE06": {"both_charges_can_be_the_lowest": true, "mass_weighted_distortion_angstrom_root_u": 2.4, "from the edges of Ge, eV": {"over_valence": 1.06, "under_conduction": -0.4}, "from the edges of amorphous SiO₂, eV": {"over_valence": 4.46, "under_conduction": 3.02}, "at the fixed atoms of charge −3": {"vertical_level_eV": 1.21, "relaxation_energy_eV": 0.15}, "at the fixed atoms of charge −4": {"vertical_level_eV": 1.0, "relaxation_energy_eV": 0.06}, "eV in a cell of twice the area": 0.79}}], "U = E(q+1) + E(q−1) − 2E(q), in eV, by q": {"0": {"HSE06": 0.16, "HISS": 0.27, "TASK": 0.01, "r²SCAN": -0.1}, "−1": {"HSE06": 0.24, "HISS": 0.24, "TASK": 0.38, "r²SCAN": 0.36}, "−2": {"HSE06": 0.62, "HISS": 0.58, "TASK": 0.62, "r²SCAN": 0.59}, "−3": {"HSE06": 0.27, "HISS": 0.36, "TASK": 0.33, "r²SCAN": 0.24}}, "charge_states": [{"charge": "+1", "formation_energy_eV": {"HSE06": 3.47, "HISS": 4.05, "r²SCAN": 3.25}, "in_HSE06": {"net_spin_moment_mu_B": 1, "atoms": [{"atom": "Ge82", "bonds_angstrom": {"Ge77": 2.587, "Ge90": 2.623, "Ge93": 2.64}, "bond_angles_degrees": [89.3, 93.1, 96.2], "iao_charge": -0.14, "iao_charge_in_the_clean_stack": -0.1}, {"atom": "Ge65", "bonds_angstrom": {"Ge58": 2.471, "Ge73": 2.482, "Ge57": 2.545}, "bond_angles_degrees": [102.2, 103.3, 112.3], "iao_charge": 0.05, "iao_charge_in_the_clean_stack": 0.01}, {"atom": "Ge68", "bonds_angstrom": {"Ge61": 2.467, "Ge79": 2.477, "Ge60": 2.486}, "bond_angles_degrees": [104.4, 107.5, 112.5], "iao_charge": 0.03, "iao_charge_in_the_clean_stack": 0.01}, {"atom": "Ge83", "bonds_angstrom": {"Ge92": 2.452, "Ge75": 2.511, "Ge89": 2.511}, "bond_angles_degrees": [95.7, 98.6, 106.6], "iao_charge": -0.08, "iao_charge_in_the_clean_stack": -0.05}], "distances_across_the_defect_angstrom": {"Ge82–Ge65": 3.04, "Ge82–Ge68": 3.33, "Ge82–Ge83": 3.42, "Ge65–Ge68": 3.89, "Ge68–Ge83": 3.94, "Ge65–Ge83": 3.98}, "largest_move_of_a_host_atom_angstrom": {"within 5 Å": 0.73, "beyond": 0.66}, "hirshfeld_spins": {"Ge83": 0.37, "Ge89": 0.06}, "hyperfine_couplings_MHz": [{"atom": "Ge83", "isotope": "Ge-73", "isotropic": -140.8, "principal_values": [-178.7, -122.5, -121.2]}, {"atom": "O171", "isotope": "O-17", "isotropic": -21.8, "principal_values": [-38.3, -13.6, -13.4]}, {"atom": "Ge89", "isotope": "Ge-73", "isotropic": -29.0, "principal_values": [-36.1, -25.7, -25.2]}, {"atom": "Ge77", "isotope": "Ge-73", "isotropic": -23.0, "principal_values": [-27.0, -21.1, -20.8]}], "localised_orbitals": [{"eV": -0.77, "spin": "up", "filling": 1.0, "share_on_the_near_atoms": 0.39, "largest_shares": {"Ge83": 0.12, "Ge82": 0.04, "Ge89": 0.04, "Ge68": 0.03}}, {"eV": -0.11, "spin": "down", "filling": 0.0, "share_on_the_near_atoms": 0.59, "largest_shares": {"Ge83": 0.23, "Ge68": 0.06, "Ge89": 0.04, "Ge82": 0.04}}, {"eV": -0.05, "spin": "up", "filling": 0.0, "share_on_the_near_atoms": 0.56, "largest_shares": {"Ge68": 0.16, "Ge82": 0.12, "Ge90": 0.06, "Ge65": 0.05}}, {"eV": 0.0, "spin": "down", "filling": 0.0, "share_on_the_near_atoms": 0.58, "largest_shares": {"Ge68": 0.12, "Ge82": 0.11, "Ge65": 0.08, "Ge90": 0.05}}], "included_correction_for_periodic_images_eV": -0.01, "near_atoms_angstrom": {"Ge82": [0.98, 1.12, 0.9], "Ge65": [-1.15, 1.52, -1.23], "Ge68": [1.51, -1.31, -1.31], "Ge83": [-1.26, -1.39, 1.49], "Ge93": [2.54, -0.01, 2.72], "Ge57": [-2.65, 0.12, -2.74], "Ge75": [-2.72, -2.67, -0.1], "Ge77": [2.79, 2.69, -0.07], "Ge60": [0.11, -2.72, -2.79], "Ge90": [0.24, 3.04, 2.53], "Ge73": [-2.77, 2.87, 0.08], "Ge79": [2.85, -2.83, 0.12], "Ge58": [0.11, 2.88, -2.86], "Ge61": [2.92, 0.01, -2.85], "Ge89": [-3.06, -0.29, 2.85], "Ge92": [-0.52, -3.35, 2.76], "Ge84": [1.38, -4.29, 1.5]}}, "change of HSE06's formation energy in a cell of twice the area, eV": 0.35, "higher_forms_without_the_electronic_search": {"HSE06": [{"eV_higher": 0.06, "net_spin_moment_mu_B": 1, "new_bonds_angstrom": {"Ge83–O171": 2.13}}], "r²SCAN": [{"eV_higher": 0.16, "net_spin_moment_mu_B": 1, "new_bonds_angstrom": {"Ge83–O171": 2.15}}]}}, {"charge": "0", "formation_energy_eV": {"HSE06": 3.24, "HISS": 3.93, "r²SCAN": 3.04}, "in_HSE06": {"net_spin_moment_mu_B": 0, "atoms": [{"atom": "Ge82", "bonds_angstrom": {"Ge90": 2.475, "Ge93": 2.5, "Ge77": 2.523}, "bond_angles_degrees": [89.6, 96.4, 98.7], "iao_charge": -0.28, "iao_charge_in_the_clean_stack": -0.1}, {"atom": "Ge65", "bonds_angstrom": {"Ge57": 2.468, "Ge58": 2.483, "Ge73": 2.569}, "bond_angles_degrees": [101.8, 102.6, 104.5], "iao_charge": -0.01, "iao_charge_in_the_clean_stack": 0.01}, {"atom": "Ge68", "bonds_angstrom": {"Ge60": 2.469, "Ge61": 2.474, "Ge79": 2.575}, "bond_angles_degrees": [102.5, 103.1, 104.5], "iao_charge": -0.02, "iao_charge_in_the_clean_stack": 0.01}, {"atom": "Ge83", "bonds_angstrom": {"O171": 2.131, "Ge89": 2.419, "Ge92": 2.426, "Ge75": 2.463}, "bond_angles_degrees": [47.7, 92.7, 104.9, 107.2, 119.4, 127.2], "iao_charge": 0.27, "iao_charge_in_the_clean_stack": -0.05}], "distances_across_the_defect_angstrom": {"Ge65–Ge68": 3.31, "Ge82–Ge65": 3.48, "Ge82–Ge68": 3.55, "Ge82–Ge83": 4.29, "Ge65–Ge83": 4.4, "Ge68–Ge83": 4.48}, "new_bonds_angstrom": {"Ge83–O171": 2.13}, "largest_move_of_a_host_atom_angstrom": {"within 5 Å": 0.68, "beyond": 0.55}, "localised_orbitals": [{"eV": -0.52, "spin": "both", "filling": 1.0, "share_on_the_near_atoms": 0.52, "largest_shares": {"Ge82": 0.15, "Ge68": 0.08, "Ge65": 0.07, "Ge90": 0.04}}, {"eV": 0.49, "spin": "both", "filling": 0.0, "share_on_the_near_atoms": 0.59, "largest_shares": {"Ge65": 0.16, "Ge68": 0.15, "Ge79": 0.06, "Ge73": 0.06}}, {"eV": 1.29, "spin": "both", "filling": 0.0, "share_on_the_near_atoms": 0.44, "largest_shares": {"Ge83": 0.17, "Ge89": 0.06, "Ge75": 0.04, "Ge86": 0.04}}], "included_correction_for_periodic_images_eV": 0.0, "near_atoms_angstrom": {"Ge82": [1.12, 1.21, 1.24], "Ge65": [-1.15, 1.18, -1.4], "Ge68": [1.19, -1.15, -1.41], "Ge83": [-1.91, -1.77, 1.77], "Ge79": [2.71, -2.65, 0.04], "Ge73": [-2.64, 2.73, 0.0], "Ge77": [2.77, 2.69, 0.01], "Ge93": [2.7, 0.16, 2.87], "Ge60": [0.07, -2.77, -2.89], "Ge57": [-2.78, 0.07, -2.89], "Ge58": [0.02, 2.8, -2.87], "Ge75": [-2.86, -2.81, -0.26], "Ge61": [2.82, 0.0, -2.87], "Ge90": [0.49, 3.13, 2.66], "Ge89": [-3.13, -0.01, 2.88], "Ge92": [-0.59, -3.52, 2.8], "Ge84": [1.34, -4.19, 1.41], "O171": [-3.8, -1.74, 2.76]}}, "change of HSE06's formation energy in a cell of twice the area, eV": 0.37, "higher_forms_without_the_electronic_search": {"r²SCAN": [{"eV_higher": 0.67, "net_spin_moment_mu_B": 0, "new_bonds_angstrom": {"Ge77–Ge90": 2.56, "Ge82–Ge83": 2.75, "Ge82–O176": 1.83}, "broken_bonds_angstrom": {"Ge77–Ge82": 4.35, "Ge90–O176": 3.13}}]}}, {"charge": "−1", "formation_energy_eV": {"HSE06": 3.17, "HISS": 4.07, "r²SCAN": 2.72}, "in_HSE06": {"net_spin_moment_mu_B": 1, "atoms": [{"atom": "Ge82", "bonds_angstrom": {"Ge90": 2.568, "Ge93": 2.573, "Ge77": 2.621}, "bond_angles_degrees": [87.4, 94.6, 95.1], "iao_charge": -0.14, "iao_charge_in_the_clean_stack": -0.1}, {"atom": "Ge65", "bonds_angstrom": {"Ge58": 2.466, "Ge73": 2.517, "Ge57": 2.519}, "bond_angles_degrees": [102.0, 102.9, 109.4], "iao_charge": 0.01, "iao_charge_in_the_clean_stack": 0.01}, {"atom": "Ge68", "bonds_angstrom": {"Ge60": 2.479, "Ge61": 2.48, "Ge79": 2.518}, "bond_angles_degrees": [103.5, 104.7, 107.4], "iao_charge": -0.02, "iao_charge_in_the_clean_stack": 0.01}, {"atom": "Ge83", "bonds_angstrom": {"Ge92": 2.492, "Ge89": 2.516, "Ge75": 2.562}, "bond_angles_degrees": [89.4, 91.9, 98.3], "iao_charge": -0.19, "iao_charge_in_the_clean_stack": -0.05}], "distances_across_the_defect_angstrom": {"Ge82–Ge83": 3.12, "Ge82–Ge65": 3.15, "Ge82–Ge68": 3.32, "Ge65–Ge68": 3.64, "Ge68–Ge83": 3.66, "Ge65–Ge83": 3.78}, "largest_move_of_a_host_atom_angstrom": {"within 5 Å": 0.68, "beyond": 0.46}, "hirshfeld_spins": {"Ge82": 0.18, "Ge68": 0.16, "Ge90": 0.07, "Ge65": 0.06}, "hyperfine_couplings_MHz": [{"atom": "Ge82", "isotope": "Ge-73", "isotropic": -291.7, "principal_values": [-304.5, -286.4, -284.3]}, {"atom": "Ge68", "isotope": "Ge-73", "isotropic": -79.5, "principal_values": [-94.7, -72.4, -71.4]}, {"atom": "Ge90", "isotope": "Ge-73", "isotropic": -47.8, "principal_values": [-55.6, -44.1, -43.7]}, {"atom": "Ge65", "isotope": "Ge-73", "isotropic": -46.5, "principal_values": [-50.6, -44.8, -44.2]}], "localised_orbitals": [{"eV": -0.23, "spin": "up", "filling": 1.0, "share_on_the_near_atoms": 0.46, "largest_shares": {"Ge83": 0.11, "Ge89": 0.06, "Ge68": 0.06, "Ge86": 0.04}}, {"eV": -0.17, "spin": "down", "filling": 1.0, "share_on_the_near_atoms": 0.44, "largest_shares": {"Ge83": 0.1, "Ge89": 0.06, "Ge65": 0.04, "Ge68": 0.04}}, {"eV": -0.09, "spin": "up", "filling": 1.0, "share_on_the_near_atoms": 0.53, "largest_shares": {"Ge82": 0.13, "Ge68": 0.07, "Ge65": 0.07, "Ge90": 0.05}}, {"eV": 0.4, "spin": "down", "filling": 0.0, "share_on_the_near_atoms": 0.59, "largest_shares": {"Ge82": 0.16, "Ge68": 0.1, "Ge90": 0.06, "Ge65": 0.06}}, {"eV": 0.56, "spin": "up", "filling": 0.0, "share_on_the_near_atoms": 0.53, "largest_shares": {"Ge65": 0.15, "Ge68": 0.1, "Ge73": 0.05, "Ge79": 0.04}}, {"eV": 0.7, "spin": "down", "filling": 0.0, "share_on_the_near_atoms": 0.56, "largest_shares": {"Ge65": 0.14, "Ge68": 0.13, "Ge73": 0.05, "Ge79": 0.05}}], "included_correction_for_periodic_images_eV": 0.04, "near_atoms_angstrom": {"Ge82": [0.96, 1.08, 1.03], "Ge83": [-1.09, -1.24, 1.41], "Ge65": [-1.14, 1.41, -1.29], "Ge68": [1.35, -1.24, -1.32], "Ge75": [-2.67, -2.6, -0.08], "Ge93": [2.57, 0.03, 2.74], "Ge77": [2.77, 2.68, -0.01], "Ge57": [-2.7, 0.12, -2.79], "Ge73": [-2.75, 2.8, 0.06], "Ge79": [2.77, -2.78, 0.07], "Ge60": [0.09, -2.75, -2.83], "Ge90": [0.27, 3.04, 2.54], "Ge61": [2.87, -0.01, -2.84], "Ge58": [0.06, 2.87, -2.88], "Ge89": [-3.0, -0.4, 2.82], "Ge92": [-0.56, -3.3, 2.7], "Ge84": [1.35, -4.27, 1.47]}}, "change of HSE06's formation energy in a cell of twice the area, eV": 0.28, "higher_forms_without_the_electronic_search": {"r²SCAN": [{"eV_higher": 1.13, "net_spin_moment_mu_B": 1, "new_bonds_angstrom": {"Ge77–Ge90": 2.56, "Ge82–Ge83": 2.74, "Ge82–O176": 1.84}, "broken_bonds_angstrom": {"Ge77–Ge82": 4.34, "Ge90–O176": 3.13}}]}}, {"charge": "−2", "formation_energy_eV": {"HSE06": 3.35, "HISS": 4.46, "r²SCAN": 2.76}, "in_HSE06": {"net_spin_moment_mu_B": 0, "atoms": [{"atom": "Ge82", "bonds_angstrom": {"Ge90": 2.502, "Ge93": 2.521, "Ge77": 2.563}, "bond_angles_degrees": [88.0, 95.2, 96.1], "iao_charge": -0.24, "iao_charge_in_the_clean_stack": -0.1}, {"atom": "Ge65", "bonds_angstrom": {"Ge58": 2.483, "Ge57": 2.494, "Ge73": 2.585}, "bond_angles_degrees": [100.4, 102.9, 103.3], "iao_charge": -0.01, "iao_charge_in_the_clean_stack": 0.01}, {"atom": "Ge68", "bonds_angstrom": {"Ge60": 2.477, "Ge61": 2.506, "Ge79": 2.583}, "bond_angles_degrees": [101.1, 101.4, 102.1], "iao_charge": -0.01, "iao_charge_in_the_clean_stack": 0.01}, {"atom": "Ge83", "bonds_angstrom": {"Ge92": 2.503, "Ge89": 2.543, "Ge75": 2.551}, "bond_angles_degrees": [88.5, 91.5, 96.9], "iao_charge": -0.19, "iao_charge_in_the_clean_stack": -0.05}], "distances_across_the_defect_angstrom": {"Ge82–Ge83": 3.23, "Ge65–Ge68": 3.27, "Ge82–Ge65": 3.28, "Ge82–Ge68": 3.36, "Ge68–Ge83": 3.46, "Ge65–Ge83": 3.63}, "largest_move_of_a_host_atom_angstrom": {"within 5 Å": 0.52, "beyond": 0.13}, "localised_orbitals": [{"eV": -0.14, "spin": "both", "filling": 1.0, "share_on_the_near_atoms": 0.48, "largest_shares": {"Ge83": 0.11, "Ge92": 0.05, "Ge68": 0.05, "Ge82": 0.04}}, {"eV": -0.02, "spin": "both", "filling": 1.0, "share_on_the_near_atoms": 0.51, "largest_shares": {"Ge82": 0.12, "Ge65": 0.06, "Ge68": 0.05, "Ge93": 0.05}}, {"eV": 0.08, "spin": "both", "filling": 1.0, "share_on_the_near_atoms": 0.47, "largest_shares": {"Ge83": 0.1, "Ge82": 0.08, "Ge90": 0.04, "Ge89": 0.04}}, {"eV": 0.91, "spin": "both", "filling": 0.0, "share_on_the_near_atoms": 0.55, "largest_shares": {"Ge65": 0.13, "Ge68": 0.13, "Ge79": 0.06, "Ge73": 0.06}}], "included_correction_for_periodic_images_eV": 0.12, "near_atoms_angstrom": {"Ge82": [1.06, 1.16, 1.11], "Ge68": [1.13, -1.15, -1.32], "Ge83": [-1.1, -1.24, 1.33], "Ge65": [-1.12, 1.22, -1.34], "Ge75": [-2.71, -2.62, -0.09], "Ge79": [2.68, -2.7, 0.04], "Ge73": [-2.7, 2.73, 0.04], "Ge93": [2.64, 0.14, 2.8], "Ge77": [2.79, 2.71, 0.03], "Ge57": [-2.77, 0.1, -2.84], "Ge61": [2.79, -0.02, -2.83], "Ge60": [0.05, -2.77, -2.86], "Ge58": [0.02, 2.82, -2.86], "Ge90": [0.38, 3.08, 2.57], "Ge89": [-3.0, -0.4, 2.79], "Ge92": [-0.59, -3.31, 2.64], "Ge84": [1.34, -4.24, 1.43]}}, "change of HSE06's formation energy in a cell of twice the area, eV": 0.37, "higher_forms_without_the_electronic_search": {"r²SCAN": [{"eV_higher": 1.71, "net_spin_moment_mu_B": 0, "new_bonds_angstrom": {"Ge77–Ge90": 2.58, "Ge82–O176": 1.84}, "broken_bonds_angstrom": {"Ge77–Ge82": 4.52, "Ge90–O176": 2.98}}]}}, {"charge": "−3", "formation_energy_eV": {"HSE06": 4.14, "HISS": 5.42, "r²SCAN": 3.39}, "in_HSE06": {"net_spin_moment_mu_B": 1, "atoms": [{"atom": "Ge82", "bonds_angstrom": {"Ge90": 2.505, "Ge93": 2.522, "Ge77": 2.57}, "bond_angles_degrees": [87.6, 95.5, 96.0], "iao_charge": -0.21, "iao_charge_in_the_clean_stack": -0.1}, {"atom": "Ge65", "bonds_angstrom": {"Ge58": 2.501, "Ge57": 2.504, "Ge73": 2.545}, "bond_angles_degrees": [99.3, 99.8, 102.2], "iao_charge": -0.07, "iao_charge_in_the_clean_stack": 0.01}, {"atom": "Ge68", "bonds_angstrom": {"Ge60": 2.493, "Ge61": 2.512, "Ge79": 2.541}, "bond_angles_degrees": [99.2, 100.8, 101.2], "iao_charge": -0.07, "iao_charge_in_the_clean_stack": 0.01}, {"atom": "Ge83", "bonds_angstrom": {"Ge92": 2.508, "Ge89": 2.537, "Ge75": 2.555}, "bond_angles_degrees": [88.1, 91.4, 96.9], "iao_charge": -0.18, "iao_charge_in_the_clean_stack": -0.05}], "distances_across_the_defect_angstrom": {"Ge82–Ge83": 3.2, "Ge82–Ge65": 3.22, "Ge82–Ge68": 3.29, "Ge65–Ge68": 3.34, "Ge68–Ge83": 3.42, "Ge65–Ge83": 3.53}, "largest_move_of_a_host_atom_angstrom": {"within 5 Å": 0.53, "beyond": 0.12}, "hirshfeld_spins": {"Ge65": 0.16, "Ge68": 0.16, "Ge79": 0.07, "Ge73": 0.07}, "hyperfine_couplings_MHz": [{"atom": "Ge68", "isotope": "Ge-73", "isotropic": -153.1, "principal_values": [-167.3, -146.7, -145.3]}, {"atom": "Ge65", "isotope": "Ge-73", "isotropic": -145.6, "principal_values": [-160.1, -139.0, -137.7]}, {"atom": "Ge73", "isotope": "Ge-73", "isotropic": -16.7, "principal_values": [-25.1, -12.8, -12.2]}, {"atom": "Ge79", "isotope": "Ge-73", "isotropic": -15.2, "principal_values": [-23.6, -11.3, -10.7]}], "localised_orbitals": [{"eV": 0.27, "spin": "up", "filling": 1.0, "share_on_the_near_atoms": 0.53, "largest_shares": {"Ge82": 0.13, "Ge83": 0.09, "Ge90": 0.05, "Ge77": 0.04}}, {"eV": 0.3, "spin": "down", "filling": 1.0, "share_on_the_near_atoms": 0.52, "largest_shares": {"Ge83": 0.08, "Ge68": 0.08, "Ge82": 0.07, "Ge65": 0.05}}, {"spin": "down", "filling": 1.0, "share_on_the_near_atoms": 0.51, "largest_shares": {"Ge82": 0.12, "Ge65": 0.06, "Ge83": 0.06, "Ge90": 0.05}}, {"eV": 0.77, "spin": "up", "filling": 1.0, "share_on_the_near_atoms": 0.5, "largest_shares": {"Ge68": 0.11, "Ge65": 0.11, "Ge79": 0.05, "Ge73": 0.05}}, {"eV": 1.22, "spin": "down", "filling": 0.0, "share_on_the_near_atoms": 0.55, "largest_shares": {"Ge65": 0.13, "Ge68": 0.13, "Ge73": 0.06, "Ge79": 0.06}}], "included_correction_for_periodic_images_eV": 0.26, "near_atoms_angstrom": {"Ge82": [1.06, 1.14, 1.1], "Ge68": [1.18, -1.17, -1.24], "Ge65": [-1.15, 1.22, -1.25], "Ge83": [-1.1, -1.21, 1.31], "Ge75": [-2.71, -2.6, -0.11], "Ge93": [2.65, 0.13, 2.78], "Ge79": [2.73, -2.75, 0.01], "Ge77": [2.78, 2.71, 0.02], "Ge73": [-2.74, 2.76, 0.01], "Ge60": [0.09, -2.75, -2.84], "Ge57": [-2.76, 0.14, -2.82], "Ge61": [2.79, -0.05, -2.81], "Ge58": [-0.03, 2.8, -2.84], "Ge90": [0.37, 3.06, 2.55], "Ge89": [-3.0, -0.4, 2.78], "Ge92": [-0.58, -3.29, 2.61], "Ge84": [1.35, -4.25, 1.42]}}, "change of HSE06's formation energy in a cell of twice the area, eV": 0.18, "higher_forms_without_the_electronic_search": {"r²SCAN": [{"eV_higher": 1.63, "net_spin_moment_mu_B": 1, "new_bonds_angstrom": {"Ge77–Ge90": 2.58, "Ge82–O176": 1.85}, "broken_bonds_angstrom": {"Ge77–Ge82": 4.5, "Ge90–O176": 2.98}}]}}, {"charge": "−4", "formation_energy_eV": {"HSE06": 5.21, "HISS": 6.75, "r²SCAN": 4.27}, "in_HSE06": {"net_spin_moment_mu_B": 0, "atoms": [{"atom": "Ge82", "bonds_angstrom": {"Ge90": 2.51, "Ge93": 2.527, "Ge77": 2.577}, "bond_angles_degrees": [87.4, 95.7, 95.8], "iao_charge": -0.18, "iao_charge_in_the_clean_stack": -0.1}, {"atom": "Ge65", "bonds_angstrom": {"Ge73": 2.51, "Ge57": 2.524, "Ge58": 2.527}, "bond_angles_degrees": [94.9, 98.2, 100.3], "iao_charge": -0.11, "iao_charge_in_the_clean_stack": 0.01}, {"atom": "Ge68", "bonds_angstrom": {"Ge79": 2.506, "Ge60": 2.517, "Ge61": 2.528}, "bond_angles_degrees": [95.3, 99.0, 100.0], "iao_charge": -0.12, "iao_charge_in_the_clean_stack": 0.01}, {"atom": "Ge83", "bonds_angstrom": {"Ge92": 2.512, "Ge89": 2.535, "Ge75": 2.557}, "bond_angles_degrees": [87.8, 91.4, 97.1], "iao_charge": -0.17, "iao_charge_in_the_clean_stack": -0.05}], "distances_across_the_defect_angstrom": {"Ge82–Ge65": 3.12, "Ge82–Ge83": 3.17, "Ge82–Ge68": 3.18, "Ge68–Ge83": 3.34, "Ge65–Ge68": 3.35, "Ge65–Ge83": 3.4}, "largest_move_of_a_host_atom_angstrom": {"within 5 Å": 0.55, "beyond": 0.13}, "localised_orbitals": [{"eV": 0.49, "spin": "both", "filling": 1.0, "share_on_the_near_atoms": 0.49, "largest_shares": {"Ge83": 0.14, "Ge89": 0.07, "Ge86": 0.04, "Ge65": 0.04}}, {"eV": 0.54, "spin": "both", "filling": 1.0, "share_on_the_near_atoms": 0.56, "largest_shares": {"Ge82": 0.15, "Ge65": 0.08, "Ge68": 0.05, "Ge90": 0.05}}, {"eV": 1.05, "spin": "both", "filling": 1.0, "share_on_the_near_atoms": 0.52, "largest_shares": {"Ge68": 0.11, "Ge65": 0.11, "Ge79": 0.06, "Ge73": 0.06}}], "included_correction_for_periodic_images_eV": 0.43, "near_atoms_angstrom": {"Ge82": [1.06, 1.12, 1.08], "Ge68": [1.2, -1.16, -1.13], "Ge65": [-1.15, 1.22, -1.13], "Ge83": [-1.11, -1.18, 1.28], "Ge75": [-2.71, -2.59, -0.12], "Ge93": [2.65, 0.11, 2.76], "Ge77": [2.78, 2.71, 0.0], "Ge60": [0.13, -2.72, -2.8], "Ge57": [-2.74, 0.18, -2.79], "Ge79": [2.77, -2.78, -0.03], "Ge73": [-2.77, 2.8, -0.03], "Ge61": [2.77, -0.08, -2.79], "Ge58": [-0.07, 2.77, -2.8], "Ge90": [0.36, 3.05, 2.52], "Ge89": [-3.01, -0.39, 2.76], "Ge92": [-0.56, -3.26, 2.57], "Ge84": [1.37, -4.25, 1.4]}}, "change of HSE06's formation energy in a cell of twice the area, eV": -0.1, "higher_forms_without_the_electronic_search": {"r²SCAN": [{"eV_higher": 1.58, "net_spin_moment_mu_B": 0, "new_bonds_angstrom": {"Ge77–Ge90": 2.57, "Ge82–O176": 1.87}, "broken_bonds_angstrom": {"Ge77–Ge82": 4.47, "Ge90–O176": 3.0}}]}}], "HSE06's levels beyond that range, without the electronic search, eV": {"+2/+1": -0.42}, "charges_tried_and_not_held": {"r²SCAN": {"+4": "a hole lay in the stack's own filled states, wholly or in part", "+3": "a hole lay in the stack's own filled states, wholly or in part"}}, "agreement_of_the_functionals": {"formation_energies_of_one_sign": "6 of 6"}, "run_times": ["r²SCAN relaxation in our DFT code (201 atoms): 65 s on 16 vCPUs (AMD EPYC).", "search of the defect's forms with the learned potential PET-MAD, 2 runs (200 atoms): 144 to 161 s each on 16 vCPUs (Intel Xeon).", "r²SCAN single point with a search for lower states in our DFT code, 2 runs (200 to 201 atoms): 143 to 441 s each on 16 vCPUs (AMD EPYC, AMD EPYC 9755).", "r²SCAN rough single points on the proposed forms in our DFT code, 3 runs (200 atoms): 53 to 383 s each on 16 vCPUs (AMD EPYC, Intel Xeon).", "r²SCAN relaxation in our DFT code, 55 runs (200 to 201 atoms): 11 to 44 s each on one H100.", "relaxations with a learned potential, and not DFT, 14 runs (200 atoms): 5 to 11 s each on one shared H100.", "r²SCAN single point with a search for lower states in our DFT code, 6 runs (200 atoms): 13 to 35 s each on one H100.", "HSE06 relaxation in our DFT code (201 atoms): 404 s on 16 vCPUs (AMD EPYC).", "HSE06 single point with a search for lower states in our DFT code (201 atoms): 45 s on one H200.", "HSE06 relaxation in our DFT code, 16 runs (200 to 401 atoms): 17 to 143 s each on one H100.", "HSE06 single point with a search for lower states in our DFT code, 15 runs (200 atoms): 39 to 55 s each on one H100.", "HISS single point with a search for lower states in our DFT code, 6 runs (200 atoms): 56 to 85 s each on one H100.", "HISS single point with a search for lower states in our DFT code (201 atoms): 64 s on one H200.", "TASK single point with a search for lower states in our DFT code, 6 runs (200 atoms): 13 to 18 s each on one H100.", "TASK single point with a search for lower states in our DFT code (201 atoms): 155 s on 16 vCPUs (AMD EPYC).", "HSE06 relaxation in our DFT code, 2 runs (401 to 402 atoms): 1,227 to 1,641 s each on 60 vCPUs (AMD EPYC)."]}